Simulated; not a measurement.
{"material": "amorphous Ti₅₂La₃₆Al₁₂ oxide", "nominal_atomic_percent": {"Al": 4.35, "La": 13.04, "O": 63.77, "Ti": 18.84}, "how_its_cells_were_made": "The learned potential PET-MAD-S 1.6 cooled 6 melts of about 101 atoms (starting temperature 3400 to 3900 K) at 75 to 86 K/ps, with its pressure corrected to DFT's, to 45% of their starting temperature, and then to 300 K in a few ps. VASP, in r²SCAN+rVV10 without spin, then relaxed each glass's atoms and volume at 0 K. Springs kept the hot anions from pairing. So fast a quench leaves more disorder than a real glass has, and the composition may really crystallise or unmix.", "cell": "Number 1 of 6. One cell's values scatter about the glass's.", "atoms_in_the_cell": {"Al": 5, "La": 13, "O": 65, "Ti": 19}, "structure": {"method": "A learned potential's quench, last relaxed in r²SCAN+rVV10 by our DFT code.", "cubic_cell_side_angstrom": 10.94, "positions_angstrom": {"Al": [[5.11, 4.51, 0.95], [7.67, 5.35, 6.41], [9.01, 5.99, 4.04], [10.18, 8.36, 1.99], [1.91, 5.5, 8.15]], "La": [[5.77, 6.26, 9.02], [6.35, 10.61, 7.98], [2.62, 9.62, 8.06], [1.14, 7.65, 4.58], [9.5, 7.72, 7.49], [9.85, 4.46, 9.38], [2.4, 6.7, 0.59], [0.54, 3.67, 5.98], [7.67, 8.88, 4.75], [2.13, 10.12, 1.61], [7.96, 2.25, 4.21], [4.35, 2.55, 6.87], [2.42, 3.2, 10.26]], "O": [[4.16, 0.07, 6.53], [9.27, 8.86, 9.54], [3.99, 5.26, 10.73], [9.06, 0.82, 0.9], [6.89, 1.63, 6.48], [8.4, 10.81, 3.5], [4.88, 2.79, 0.31], [9.06, 7.54, 3.08], [10.64, 5.47, 4.54], [3.42, 6.41, 7.79], [3.06, 0.28, 3.65], [6.53, 9.16, 2.05], [2.1, 1.1, 8.94], [2.4, 3.79, 7.86], [0.27, 10.65, 7.58], [8.5, 6.74, 5.59], [6.47, 7.9, 10.64], [6.46, 3.93, 2.21], [0.76, 8.05, 8.45], [1.2, 6.31, 2.55], [10.88, 10.65, 10.32], [1.38, 5.33, 9.83], [0.47, 9.15, 2.88], [7.53, 4.9, 4.47], [1.14, 1.36, 1.89], [6.74, 6.39, 2.07], [8.13, 5.8, 8.12], [5.4, 4.04, 8.37], [9.91, 2.64, 2.95], [5.38, 6.99, 4.18], [6.52, 4.66, 10.72], [3.65, 2.58, 2.66], [7.49, 8.98, 6.96], [0.74, 1.23, 4.84], [0.57, 3.97, 1.11], [5.33, 9.71, 4.23], [6.52, 1.21, 2.38], [8.63, 3.73, 6.36], [8.6, 6.29, 0.2], [0.08, 7.71, 0.56], [9.23, 5.07, 2.51], [0.14, 2.36, 10.29], [2.1, 9.04, 10.42], [1.79, 9.77, 5.65], [2.86, 2.75, 5.14], [4.74, 9.35, 9.32], [5.94, 6.02, 6.6], [2.88, 5.74, 5.06], [0.33, 5.57, 7.35], [5.03, 4.12, 4.74], [3.14, 8.59, 3.48], [4.34, 0.08, 0.9], [8.71, 0.5, 8.68], [1.47, 3.74, 3.58], [4.2, 5.14, 2.45], [3.89, 8.36, 6.14], [9.35, 0.97, 5.9], [8.87, 9.21, 1.13], [10.12, 9.07, 5.5], [6.96, 10.52, 10.65], [5.28, 1.56, 8.93], [7.89, 2.92, 8.9], [8.95, 3.47, 0.47], [4.23, 8.35, 1.17], [10.48, 2.49, 7.83]], "Ti": [[10.86, 10.72, 5.81], [8.54, 2.08, 7.3], [8.88, 10.54, 10.22], [7.74, 10.75, 1.88], [0.21, 4.81, 2.68], [10.39, 2.24, 1.27], [5.35, 9.47, 0.06], [6.18, 2.99, 9.56], [0.31, 1.1, 8.92], [4.25, 6.6, 6.08], [3.61, 10.07, 5.04], [0.25, 8.77, 10.03], [5.97, 5.25, 3.54], [7.96, 4.77, 1.16], [4.86, 1.61, 1.73], [7.63, 7.63, 1.04], [3.33, 4.23, 3.93], [4.89, 8.37, 3.01], [1.93, 1.76, 3.61]]}}, "density": {"method": "The volume that VASP's r²SCAN+rVV10 gave after the learned potential's quench.", "known_error": "It was 4% from the measured density (root mean square) in 45 oxide glasses and dense films.", "g_per_cm3": 4.93}, "thermal_conductivity": {"method": "Calculated by the harmonic theory of Allen and Feldman, in r²SCAN+rVV10 without spin, by our plane-wave PAW DFT code. That relaxed the cell's atoms again at its volume, to 0.003 eV/Å, and found its force constants by perturbation theory, at 500 eV and Γ. They were interpolated to 4×4×4 wavevectors, with the long-ranged forces of the Born charges. A mode's diffusivity sums its couplings to the others by the heat flux, and we gave that sum's delta function a Gaussian's standard deviation of 1.1 meV, which is four spacings of the lower half of the modes. The modes have Bose–Einstein statistics, and the structure is frozen at every temperature. Anharmonicity, the long free paths of sound waves, any electrons' heat and a film's interfaces are left out.", "known_error": "It usually reads low, and it failed its check on films. For about 55 bulk oxide glasses at room temperature, it gave a median 0.8 of the measured value, and 0.65 to 1.1 for eight in ten. About a quarter of those were measured as diffusivities, which we multiplied by our own heat capacities. For 19 oxide and nitride films the median was 0.8 too, but that range was 0.5 to 1.6, and it predicted the changes between one laboratory's films no better than assuming none. In–Zn and In–Ga–Zn oxides read 0.45 to 0.75, and no oxide of Hf or Zr could be checked. Other temperatures are nearly unchecked, and the cold values can be much lower still, as Si₃N₄'s was at 100 K.", "at_300_k_w_per_m_k": 0.916, "along_x_y_and_z_at_300_k_w_per_m_k": [0.923, 0.925, 0.901], "by_temperature_w_per_m_k": {"100 K": 0.414, "150 K": 0.6, "200 K": 0.74, "250 K": 0.842, "300 K": 0.916, "400 K": 1.01, "500 K": 1.06, "600 K": 1.09}}, "dielectric_response": {"method": "Perturbation theory in r²SCAN+rVV10 by our DFT code, on a shifted 2×2×2 mesh, with the ions' part from the harmonic modes at Γ. One soft mode can dominate that part in a cell.", "known_error": "These weren't themselves checked against measurements. In 356 oxide cells both constants were a median 2% above those of a method in VASP, whose static constant erred by about 25% against measured oxides. That one was 1.6 to 1.8 times too high for five of nine films with much La or Zr, and only 0.4 to 0.6 of the four highest measured constants, those of Nb₂O₅, SrTa₂O₆, LaLuO₃ and a bismuth borate.", "electronic_dielectric_constant": 4.64, "static_dielectric_constant": 27.5, "mean_born_charges_e": {"Al": 2.97, "La": 4.31, "O": -2.52, "Ti": 4.88}}, "run_times": ["r²SCAN+rVV10 relaxation, perturbation theory with a field and Allen–Feldman sums in our DFT code (102 atoms): 558 s on 16 vCPUs (AMD EPYC)."]}